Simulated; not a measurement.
{"formula": "Sc8OsAg2", "space_group": "C2/m", "property": "electric field gradients and quadrupole couplings", "method": {"name": "r²SCAN", "program": "dft", "known_error": "These runs use's own PAW data, which differ from the ground state's."}, "notes": ["The gradients are for atoms at rest. Vzz is the tensor's principal value of largest size. A coupling is the size of eQVzz/h, for the isotope's tabulated quadrupole moment Q (Stone, IAEA, INDC(NDS)-0833, 2021). A site's number counts its element's sites in the structure's order.", "Spin–orbit coupling is left out, which can move the gradients at and beside Os. In our tests it moved some heavy elements' by next to nothing, and Bi's in Bi₂Se₃ by over half.", "We haven't compared a gradient at Os with measurement, so the known error doesn't cover it."], "caution": "Some of these results are doubtful; see the notes after them.", "values": {"sites": {"Sc1": {"Vzz_1e21_V_per_m2": -3.53, "asymmetry": 0.72, "isotope": "45Sc", "quadrupole_coupling_size_MHz": 18.8, "highest_NQR_line_MHz": 3.8}, "Sc2": {"Vzz_1e21_V_per_m2": -3.05, "asymmetry": 0.06, "isotope": "45Sc", "quadrupole_coupling_size_MHz": 16.2, "highest_NQR_line_MHz": 3.47}, "Sc3": {"Vzz_1e21_V_per_m2": -0.92, "asymmetry": 0.84, "isotope": "45Sc", "quadrupole_coupling_size_MHz": 4.87, "highest_NQR_line_MHz": 0.965}, "Sc4": {"Vzz_1e21_V_per_m2": 2.18, "asymmetry": 0.58, "isotope": "45Sc", "quadrupole_coupling_size_MHz": 11.6, "highest_NQR_line_MHz": 2.39}, "Os": {"Vzz_1e21_V_per_m2": -18.7, "asymmetry": 0.57, "Vzz_axis": "along b", "isotope": "189Os", "quadrupole_coupling_size_MHz": 389, "highest_NQR_line_MHz": 205}, "Ag": {"Vzz_1e21_V_per_m2": -8.58, "asymmetry": 0.24}}}, "structure": {"cell": {"a": 15.981, "b": 4.872, "c": 6.458, "beta": 109.84}, "sites": [["Sc", "4i", 0.0955, 0, 0.4313], ["Sc", "4i", 0.1617, 0, 0.9602], ["Sc", "4i", 0.3073, 0, 0.7131], ["Sc", "4i", 0.4739, 0, 0.2036], ["Os", "2a", 0, 0, 0], ["Ag", "4i", 0.3184, 0, 0.3034]], "relaxed_in": "r²SCAN", "starting_structure": "a calculated one from the Open Quantum Materials Database"}, "ground_state": {"method": "r²SCAN", "program": "dft", "energy_above_hull_meV_per_atom": 0, "magnetic_order": "none"}, "notes_on_the_results": {"notes": ["By Löwdin's projections in the DFT code, Os's d orbitals hold 7.27 electrons, and dxy + dx²−y² − (dxz + dyz)/2 − dz² is −0.02, with z along the axis of Vzz. These counts move charge from anions to cations, so they compare only between sites with like neighbours, and to about 0.03 electron. A positive imbalance makes Vzz more positive, but uneven p orbitals, which aren't counted, often outweigh it.", "At Sc1, Sc2, Sc3, Sc4 and Ag, a coarser mesh of k-points may change the gradient by up to a quarter, or by 0.04 × 10²¹ V/m² where it is small.", "Where the asymmetry is near 1, Vzz's sign and axis say little."]}, "run_times": {"this_property": ["r²SCAN single point with electric field gradients (11 atoms, 960 k-points): 3.9 min on 4 vCPUs (Intel Xeon).", "r²SCAN single point with electric field gradients on a coarser k-mesh as a check (11 atoms, 384 k-points): 1.8 min on 4 vCPUs (Intel Xeon).", "r²SCAN single point (11 atoms, 384 k-points): 10 s on 16 vCPUs (AMD EPYC).", "Together these used 25 vCPU-minutes."]}}